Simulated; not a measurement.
{"material": "amorphous SiO₂/largely crystalline HfO₂ with an oxide layer of Mo, at 10.9×10¹⁴ cations/cm²", "family": "thinner and thicker dipole layers between amorphous silica and largely crystalline hafnia", "design": {"dopant": "Mo", "codopant": null, "share": 50, "cations": 12}, "added_cations_1e14_per_cm2": {"Mo": 10.88}, "method": "Learned potentials made this structure. NEP89 quenched the two films, and PET-MAD relaxed them, and then, with every mass set to 25 u, melted the middle of the stack at 5000 K, held it at 3200 K for 4.5 ps, cooled it to 1400 K in 9 ps and then to 100 K, and relaxed it. r²SCAN at 500 eV (PAW, Γ point, dipole correction) then relaxed it for up to 12 steps, towards 0.12 eV/Å. Atoms tagged 0 stayed where the potentials put them, and those tagged 2 moved as one body. The undoped stacks' and crystalline oxides' values were calculated beforehand in the DFT code, with the same PAW files. A threshold shift is the vacuum step of a blank, which is the same stack with a layer of HfO₂, less this stack's. The blank's layer has as many cations as this one. What HSE06 adds to the blank is taken from a blank with eight. No cell was tested for whether bonds still join the silica to the hafnia.", "check_against_measurements": "At this dose the method failed its check. With La, Al and Y, mean shifts from the blank were 0.37 V off, where predicting no shift gives 0.29, though the three came out in the measured order. From the stack with no layer, which wasn't the check's zero, they were 0.20 V off. The measured values were interpolated or scaled from other doses, and the other elements and quantities are unchecked at this one. No measured shift was compared for Mo.", "limits": "There is no silicon channel, gate metal or fixed charge, and the layer was put at the interface by hand. The potentials have no explicit long-range electrostatics. PET-MAD's energies favour large dipoles more than r²SCAN's do, so it probably exaggerates differences between layers. The slab's free faces can set its gap. The melt's height is fixed by an assumed volume for each oxide, which the added thickness mostly repeats.", "note": "This is one small glass. Its step scatters from glass to glass by 0.6 to 1.2 V, depending on the layer, so only the mean of many is a prediction. A state's shares are as the DFT code divides it among the atoms, and another division would give other shares.", "zero_of_the_shifts": "The blank only adds HfO₂ to HfO₂, which should shift nothing, yet its vacuum step lies 0.41 ± 0.05 V from that of the stack with no layer, for an unknown cause. So the zero of these shifts is unsure by about that much, and those from the blank were mostly more negative than the measured ones.", "threshold_shift_of_all_cells_V": {"mean": -0.455, "standard_error": 0.092, "cells": 126, "mean_from_the_stack_with_no_layer": -0.041}, "r2SCAN": {"vacuum_step_hafnia_less_silica_eV": -1.857, "slab_gap_eV": 2.487, "highest_filled_state_shares": {"O": 0.97, "Si": 0.0, "Hf": 0.0, "Mo": 0.03}, "lowest_empty_state_shares": {"O": 0.39, "Si": 0.0, "Hf": 0.03, "Mo": 0.59}, "threshold_shift_V": 1.157, "largest_force_left_eV_per_angstrom": 0.6, "dopants": {"Mo": {"effective_coordination_number": 4.09, "oxygen_bond_angstrom": 1.794, "share_of_its_oxygens_on_Si": 0.04, "share_of_its_oxygens_on_Hf": 0.51}}, "Si_O_Si_bridges": 47, "oxygens_on_one_Si": 2, "O_O_bonds": 0}, "structure_from_the_learned_potentials": {"cell_angstrom": [10.5, 10.5, 33.0], "elements": "O O O O O O Si Si O Si Si O Si Si O O O Si O O O O O Si O Si O O O O O O Si O O Si Si Si O Si O O O O Si O O O Si O O Si Si Si O Si O O O Si O Si O O O Si O O O Si O O O Hf O Hf O O Hf O O O O O Hf Hf O O O O O O Hf O Hf O O O O Hf O O O O O O Hf Hf Hf Hf O O Hf O O O Hf Hf O O O Hf O O O Hf Hf Hf O Hf O O O Hf Hf O O Hf O O O O O Hf O Mo O O O Mo O O O O O O O Mo O O O Mo Mo O O O O O O O Mo O O O Mo O O O Mo O O Mo O Mo O O O Mo Mo O O O", "tags": "010010110101110000001111100001100101110110010101000011100010001111111111211221122212122212112112111122211112121122222122212122222121121112112111111111111111111111111111111111111111111111111111", "positions_angstrom": [[6.141, 8.973, 7.389], [10.174, 3.823, 12.034], [9.391, 1.949, 9.149], [10.166, 5.298, 6.343], [1.186, 7.855, 9.918], [6.963, 2.756, 8.501], [8.33, 3.196, 9.248], [0.718, 9.768, 12.901], [1.742, 6.793, 5.571], [4.478, 8.67, 10.513], [8.683, 5.002, 6.949], [8.839, 0.341, 11.201], [8.579, 3.55, 12.252], [3.511, 9.594, 13.085], [5.403, 3.307, 6.543], [3.148, 7.397, 7.747], [1.824, 9.548, 8.072], [3.17, 6.574, 6.343], [3.683, 3.306, 8.521], [4.172, 9.455, 9.138], [5.865, 9.139, 11.222], [8.379, 2.132, 13.03], [9.99, 6.087, 10.708], [2.987, 3.543, 9.968], [4.483, 7.124, 10.131], [0.199, 6.823, 6.093], [8.494, 9.266, 6.665], [4.538, 7.1, 5.614], [6.724, 8.22, 5.093], [2.956, 2.114, 10.705], [1.264, 0.356, 11.792], [7.877, 6.436, 6.728], [0.592, 8.653, 8.659], [1.45, 4.121, 10.046], [10.077, 9.801, 9.142], [9.031, 0.412, 9.617], [0.591, 7.208, 11.262], [6.297, 8.914, 12.792], [7.638, 0.006, 8.903], [6.607, 5.83, 12.649], [4.921, 9.06, 13.691], [3.407, 5.007, 6.594], [8.854, 4.558, 8.522], [1.493, 5.994, 11.943], [5.357, 8.448, 6.032], [7.856, 4.808, 12.989], [4.016, 9.436, 6.374], [10.192, 3.172, 17.56], [8.147, 7.855, 5.883], [7.968, 3.675, 6.263], [6.979, 1.038, 6.556], [7.304, 10.127, 7.376], [2.437, 1.452, 12.07], [5.072, 5.652, 10.042], [7.347, 10.083, 13.211], [4.506, 4.257, 7.51], [0.11, 7.644, 7.495], [5.345, 5.358, 8.423], [6.915, 7.411, 12.909], [3.329, 9.028, 7.822], [9.567, 7.525, 5.115], [6.842, 2.643, 6.891], [7.94, 3.41, 10.781], [9.934, 10.497, 13.583], [3.32, 8.86, 11.636], [8.602, 0.527, 12.788], [3.987, 4.61, 10.653], [2.044, 9.408, 13.816], [6.332, 5.622, 11.053], [0.537, 4.875, 11.164], [0.159, 8.399, 12.237], [3.662, 0.692, 12.805], [10.362, 3.613, 27.905], [5.15, 1.639, 23.807], [8.488, 10.32, 22.396], [10.36, 10.303, 26.379], [5.11, 9.185, 26.092], [6.851, 5.427, 24.236], [5.19, 6.918, 23.833], [5.11, 6.463, 25.893], [5.111, 3.933, 26.083], [6.858, 3.614, 27.902], [1.488, 5.296, 22.296], [8.61, 9.188, 26.086], [3.222, 4.06, 22.46], [6.86, 5.052, 26.373], [10.363, 6.419, 27.844], [10.358, 1.17, 27.856], [5.536, 6.064, 22.067], [1.609, 9.183, 26.088], [10.363, 2.593, 23.999], [3.461, 5.336, 24.088], [1.609, 7.711, 27.476], [3.4, 0.08, 24.09], [10.33, 3.956, 22.47], [8.611, 3.938, 26.09], [4.914, 7.828, 19.359], [8.997, 5.802, 16.905], [6.842, 7.118, 15.898], [6.966, 4.086, 22.608], [5.118, 1.212, 25.895], [8.61, 6.466, 25.89], [3.357, 8.859, 27.907], [9.198, 7.664, 21.847], [3.239, 7.787, 23.971], [6.771, 8.587, 21.012], [6.15, 6.541, 20.184], [1.61, 2.464, 27.481], [8.694, 6.67, 23.751], [5.11, 7.712, 27.479], [9.248, 7.354, 14.672], [10.355, 5.291, 24.25], [10.362, 5.05, 26.373], [3.361, 6.417, 27.848], [1.615, 6.46, 25.89], [10.358, 8.861, 27.903], [3.36, 10.298, 26.378], [10.36, 9.31, 22.516], [6.86, 6.42, 27.847], [6.861, 8.862, 27.905], [8.611, 1.218, 25.895], [1.607, 1.509, 23.79], [1.612, 3.931, 26.086], [8.564, 1.865, 15.767], [3.362, 3.611, 27.904], [3.361, 5.049, 26.374], [8.609, 7.716, 27.475], [5.112, 2.466, 27.477], [3.363, 1.169, 27.848], [8.58, 1.425, 23.805], [1.606, 1.211, 25.898], [6.884, 2.651, 24.134], [5.492, 5.419, 18.639], [6.86, 10.304, 26.38], [8.675, 3.927, 16.264], [10.348, 7.88, 24.029], [5.673, 0.501, 22.107], [8.611, 2.465, 27.482], [8.554, 2.768, 22.28], [3.592, 4.712, 20.472], [6.865, 1.171, 27.856], [10.315, 0.084, 24.204], [3.328, 2.6, 24.042], [1.533, 6.621, 23.769], [4.211, 4.348, 16.731], [3.748, 8.791, 18.287], [2.764, 4.724, 14.657], [2.22, 3.516, 18.567], [6.767, 4.217, 15.542], [9.569, 7.545, 19.995], [2.89, 6.238, 18.316], [3.951, 8.355, 16.671], [1.566, 0.036, 22.37], [7.04, 1.608, 20.078], [0.565, 10.207, 16.63], [1.825, 2.605, 13.037], [9.676, 8.311, 18.08], [0.663, 2.8, 18.943], [1.648, 2.795, 22.182], [10.331, 4.038, 14.963], [6.42, 0.828, 17.289], [6.528, 3.016, 19.307], [3.765, 4.823, 18.66], [5.009, 8.808, 23.022], [4.742, 2.735, 14.521], [9.069, 0.453, 18.34], [4.828, 2.847, 18.936], [0.3, 6.422, 19.86], [8.675, 5.263, 22.328], [1.593, 8.087, 22.234], [5.02, 4.276, 15.109], [6.822, 0.12, 24.288], [8.012, 6.77, 19.491], [10.247, 9.298, 20.349], [0.312, 9.843, 18.244], [5.104, 3.202, 22.389], [10.398, 3.559, 20.335], [7.634, 3.338, 17.922], [6.706, 9.579, 22.438], [4.19, 10.409, 18.37], [1.844, 8.962, 18.674], [3.053, 9.254, 22.624], [5.338, 5.407, 13.589], [8.48, 7.433, 16.171], [0.928, 1.029, 19.145], [7.104, 7.985, 23.667], [8.219, 9.425, 16.16], [8.029, 0.558, 16.861], [1.54, 3.481, 14.655], [3.603, 9.428, 21.046], [6.805, 4.391, 20.54], [1.921, 2.402, 15.887]]}, "structure_after_r2SCAN": {"cell_angstrom": [10.5, 10.5, 33.0], "elements": "O O O O O O Si Si O Si Si O Si Si O O O Si O O O O O Si O Si O O O O O O Si O O Si Si Si O Si O O O O Si O O O Si O O Si Si Si O Si O O O Si O Si O O O Si O O O Si O O O Hf O Hf O O Hf O O O O O Hf Hf O O O O O O Hf O Hf O O O O Hf O O O O O O Hf Hf Hf Hf O O Hf O O O Hf Hf O O O Hf O O O Hf Hf Hf O Hf O O O Hf Hf O O Hf O O O O O Hf O Mo O O O Mo O O O O O O O Mo O O O Mo Mo O O O O O O O Mo O O O Mo O O O Mo O O Mo O Mo O O O Mo Mo O O O", "tags": "010010110101110000001111100001100101110110010101000011100010001111111111211221122212122212112112111122211112121122222122212122222121121112112111111111111111111111111111111111111111111111111111", "positions_angstrom": [[6.141, 8.973, 7.389], [10.318, 3.774, 12.063], [9.391, 1.949, 9.149], [10.166, 5.298, 6.343], [1.218, 7.829, 9.887], [6.963, 2.756, 8.501], [8.337, 3.195, 9.246], [0.809, 9.841, 12.931], [1.742, 6.793, 5.571], [4.518, 8.702, 10.514], [8.683, 5.002, 6.949], [8.883, 0.348, 11.208], [8.715, 3.535, 12.25], [3.589, 9.615, 13.1], [5.403, 3.307, 6.543], [3.148, 7.397, 7.747], [1.824, 9.548, 8.072], [3.17, 6.574, 6.343], [3.683, 3.306, 8.521], [4.172, 9.455, 9.138], [5.9, 9.203, 11.218], [8.471, 2.14, 13.078], [10.057, 6.093, 10.789], [3.044, 3.565, 9.988], [4.57, 7.149, 10.17], [0.199, 6.823, 6.093], [8.494, 9.266, 6.665], [4.538, 7.1, 5.614], [6.724, 8.22, 5.093], [3.062, 2.17, 10.791], [1.348, 0.55, 11.96], [7.877, 6.436, 6.728], [0.592, 8.653, 8.659], [1.517, 4.153, 10.076], [10.077, 9.801, 9.142], [9.035, 0.414, 9.613], [0.672, 7.233, 11.275], [6.359, 8.929, 12.768], [7.638, 0.006, 8.903], [6.801, 5.841, 12.63], [4.986, 9.021, 13.678], [3.407, 5.007, 6.594], [8.854, 4.558, 8.522], [1.584, 6.033, 11.976], [5.357, 8.448, 6.032], [8.084, 4.867, 12.924], [4.016, 9.436, 6.374], [10.951, 3.892, 17.952], [8.147, 7.855, 5.883], [7.968, 3.675, 6.263], [6.979, 1.038, 6.556], [7.304, 10.127, 7.376], [2.596, 1.569, 12.201], [5.128, 5.665, 10.052], [7.4, 10.096, 13.227], [4.506, 4.257, 7.51], [0.11, 7.644, 7.495], [5.345, 5.358, 8.423], [7.02, 7.445, 12.825], [3.329, 9.028, 7.822], [9.567, 7.525, 5.115], [6.842, 2.643, 6.891], [8.025, 3.384, 10.802], [9.974, 10.484, 13.609], [3.359, 8.929, 11.634], [8.66, 0.533, 12.794], [4.038, 4.64, 10.661], [2.127, 9.442, 13.842], [6.382, 5.581, 11.075], [0.627, 4.894, 11.22], [0.305, 8.501, 12.179], [3.793, 0.721, 12.889], [11.511, 4.126, 28.337], [6.284, 2.137, 24.233], [9.622, 10.803, 22.834], [11.509, 10.816, 26.811], [6.26, 9.698, 26.524], [7.977, 5.921, 24.653], [6.329, 7.389, 24.259], [6.259, 6.976, 26.325], [6.26, 4.447, 26.515], [8.008, 4.127, 28.334], [2.621, 5.778, 22.757], [9.759, 9.702, 26.518], [4.346, 4.551, 22.877], [8.009, 5.565, 26.805], [11.512, 6.932, 28.276], [11.507, 1.683, 28.288], [6.635, 6.567, 22.465], [2.758, 9.697, 26.52], [11.501, 3.098, 24.423], [4.621, 5.842, 24.504], [2.759, 8.224, 27.908], [4.57, 0.584, 24.517], [11.468, 4.45, 22.89], [9.76, 4.452, 26.522], [6.175, 8.324, 19.678], [9.43, 6.223, 16.824], [7.135, 7.427, 15.722], [8.106, 4.562, 23.017], [6.267, 1.726, 26.327], [9.759, 6.979, 26.322], [4.506, 9.372, 28.338], [10.355, 8.159, 22.294], [4.362, 8.297, 24.457], [7.878, 9.032, 21.495], [7.293, 6.999, 20.584], [2.759, 2.978, 27.913], [9.834, 7.17, 24.175], [6.259, 8.226, 27.911], [9.454, 7.492, 14.331], [11.483, 5.792, 24.677], [11.512, 5.563, 26.805], [4.51, 6.93, 28.28], [2.764, 6.974, 26.322], [11.508, 9.374, 28.335], [4.509, 10.811, 26.81], [11.524, 9.799, 22.937], [8.009, 6.933, 28.279], [8.01, 9.375, 28.337], [9.76, 1.731, 26.327], [2.751, 1.999, 24.21], [2.761, 4.444, 26.518], [9.512, 2.095, 16.148], [4.511, 4.124, 28.335], [4.51, 5.562, 26.805], [9.759, 8.229, 27.907], [6.261, 2.979, 27.909], [4.512, 1.682, 28.28], [9.729, 1.922, 24.232], [2.756, 1.724, 26.33], [8.026, 3.148, 24.549], [6.53, 5.832, 19.079], [8.01, 10.817, 26.812], [9.371, 4.21, 16.483], [11.482, 8.383, 24.484], [6.805, 0.979, 22.542], [9.76, 2.978, 27.914], [9.691, 3.237, 22.688], [4.571, 5.183, 20.851], [8.014, 1.684, 28.287], [11.471, 0.598, 24.623], [4.462, 3.106, 24.471], [2.658, 7.121, 24.213], [5.104, 4.908, 17.072], [4.978, 9.494, 18.864], [3.399, 4.81, 14.994], [3.116, 4.166, 18.795], [7.484, 4.378, 15.669], [10.745, 8.004, 20.43], [4.03, 6.859, 18.765], [5.204, 9.356, 17.194], [2.764, 0.504, 22.806], [7.997, 2.076, 20.372], [1.505, 10.584, 17.015], [2.191, 2.79, 13.206], [10.97, 8.718, 18.636], [1.57, 3.44, 19.214], [2.778, 3.277, 22.604], [10.963, 4.345, 15.156], [7.426, 0.965, 17.548], [7.446, 3.515, 19.695], [4.764, 5.356, 19.048], [6.143, 9.294, 23.502], [5.327, 2.855, 15.148], [9.96, 0.688, 18.666], [5.74, 3.339, 19.359], [1.472, 6.866, 20.392], [9.8, 5.746, 22.76], [2.742, 8.559, 22.696], [5.692, 4.458, 15.427], [7.964, 0.616, 24.722], [9.183, 7.194, 19.973], [11.42, 9.795, 20.815], [1.402, 10.314, 18.666], [6.233, 3.685, 22.801], [11.486, 4.087, 20.735], [8.382, 3.744, 18.181], [7.854, 10.067, 22.891], [5.464, 11.062, 19.256], [3.04, 9.679, 19.073], [4.225, 9.706, 23.095], [5.707, 5.376, 13.765], [8.808, 7.661, 15.888], [1.791, 1.66, 19.355], [8.24, 8.476, 24.12], [9.15, 9.478, 16.442], [9.027, 0.692, 17.148], [2.116, 3.648, 14.872], [4.739, 9.745, 21.492], [7.908, 4.846, 20.947], [2.385, 2.537, 16.108]]}, "run_times": ["melt and quench of 2 cells with the learned potential PET-MAD, 64 runs (192 atoms): 2,609 to 7,186 s each on 4 vCPUs (AMD EPYC, Intel Xeon).", "r²SCAN relaxation, 127 runs (192 atoms): 134 to 1,825 s each on 16 vCPUs (AMD EPYC, Intel Xeon).", "HSE06 single point, 4 runs (192 atoms): 673 to 874 s each on 16 vCPUs (AMD EPYC)."]}